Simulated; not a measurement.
{"formula": "YGaF6", "space_group": "C2/m", "property": "Bader charges", "method": {"name": "r²SCAN+rVV10, with Bader's analysis of the density", "program": "our DFT code", "known_error": "In our tests on over 100 crystals, our DFT code's and VASP's mean charges of an element differed by 0.01 e in the median, and by about 0.3 e at most, in perchlorates, where our DFT code's match a calculation with all the electrons."}, "notes": ["A Bader charge is not an oxidation state: in a salt it's usually smaller, and in an alloy it also counts how the atoms share the space.", "Our own script averages the atoms' charges, and gives any maximum of the density on a bond between two like atoms of a non-metal or metalloid to those atoms.", "The remaining notes are on the crystal's structure and ground state.", "The gap of a halide in r²SCAN+rVV10 is typically 25 to 35% too narrow, by our tests."], "caution": "The crystal's structure or ground state is in some doubt; see the notes after the results.", "values": {"mean_charges_e": {"Y": 2.45, "Ga": 2.21, "F": -0.78}, "mean_basin_volumes_Å3": {"Y": 12.6, "Ga": 6.4, "F": 13.6}}, "structure": {"cell": {"a": 5.285, "b": 7.758, "c": 4.99, "beta": 101.28}, "sites": [["Y", "2a", 0, 0, 0], ["Ga", "2d", 0, 0.5, 0.5], ["F", "4i", 0.2274, 0, 0.6871], ["F", "8j", 0.1848, 0.3395, 0.7541]], "relaxed_in": "r²SCAN+rVV10", "starting_structure": "a calculated one from the Alexandria database"}, "ground_state": {"method": "r²SCAN+rVV10", "program": "our DFT code", "energy_above_hull_meV_per_atom": 119, "magnetic_order": "none"}, "notes_on_the_results": {"notes": ["The remaining notes are on the crystal's structure and ground state.", "Another structure of this formula, one from Alexandria in space group Fm-3m, lies 41 meV per atom below the crystal."]}, "run_times": {"this_property": ["Our DFT code, r²SCAN+rVV10 single point with Bader charges (8 atoms, 392 k-points): 26 s on 4 vCPUs (Intel Xeon)."]}}